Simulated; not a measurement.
{"formula": "ZnIn14Ga", "space_group": "Cmmm", "property": "electric field gradients and quadrupole couplings", "method": {"name": "r²SCAN", "program": "dft", "known_error": "In our tests on 74 crystals, 83 quadrupole couplings of various elements lay typically 10% from the measured ones, and within 25% four times in five, though small ones can be far off."}, "notes": ["The gradients are for atoms at rest. Vzz is the tensor's principal value of largest size. A coupling is the size of eQVzz/h, for the isotope's tabulated quadrupole moment Q (Stone, IAEA, INDC(NDS)-0833, 2021). A site's number counts its element's sites in the structure's order.", "Spin–orbit coupling is left out, which can move the gradients at and beside In. In our tests it moved some heavy elements' by next to nothing, and Bi's in Bi₂Se₃ by over half."], "caution": "Some of these results are doubtful; see the notes after them.", "values": {"sites": {"Zn": {"Vzz_1e21_V_per_m2": 1.3, "asymmetry": 0.06, "isotope": "67Zn", "quadrupole_coupling_size_MHz": 3.82, "highest_NQR_line_MHz": 1.15}, "In1": {"Vzz_1e21_V_per_m2": null}, "In2": {"Vzz_1e21_V_per_m2": 1.6, "asymmetry": 0.44, "isotope": "115In", "quadrupole_coupling_size_MHz": 29.9, "highest_NQR_line_MHz": 4.91}, "In3": {"Vzz_1e21_V_per_m2": 2.26, "asymmetry": 0.9, "isotope": "115In", "quadrupole_coupling_size_MHz": 42.2, "highest_NQR_line_MHz": 6.55}, "In4": {"Vzz_1e21_V_per_m2": 1.95, "asymmetry": 0.58, "isotope": "115In", "quadrupole_coupling_size_MHz": 36.3, "highest_NQR_line_MHz": 5.89}, "In5": {"Vzz_1e21_V_per_m2": 2.37, "asymmetry": 0.27, "isotope": "115In", "quadrupole_coupling_size_MHz": 44.2, "highest_NQR_line_MHz": 7.33}, "In6": {"Vzz_1e21_V_per_m2": null}, "Ga": {"Vzz_1e21_V_per_m2": 1.39, "asymmetry": 0.16, "Vzz_axis": "along b", "isotope": "69Ga", "quadrupole_coupling_size_MHz": 5.76, "highest_NQR_line_MHz": 2.89}}}, "structure": {"cell": {"a": 9.08, "b": 9.718, "c": 9.088}, "sites": [["Zn", "2a", 0, 0, 0], ["In", "2c", 0.5, 0, 0.5], ["In", "2d", 0, 0, 0.5], ["In", "4e", 0.25, 0.25, 0], ["In", "4f", 0.25, 0.25, 0.5], ["In", "8n", 0, 0.2546, 0.2424], ["In", "8o", 0.2421, 0, 0.2344], ["Ga", "2b", 0.5, 0, 0]], "relaxed_in": "r²SCAN", "starting_structure": "a calculated one from the Alexandria database"}, "ground_state": {"method": "r²SCAN", "program": "dft", "energy_above_hull_meV_per_atom": 43, "magnetic_order": "none"}, "notes_on_the_results": {"notes": ["In 10²¹ V/m², Vzz comes out as +0.39 (asymmetry 0.74) at In1 and +0.94 (asymmetry 0.42) at In6. That isn't given as a value, since it changes much with the k-points.", "At Ga, a coarser mesh of k-points changes the gradient by 10%.", "By Löwdin's projections, Ga's p orbital along the axis of Vzz holds 0.55 electrons, and the two across it 0.58 each on average. These counts move charge from anions to cations, so they compare only between sites with like neighbours, and to about 0.03 electron. In our tests an imbalance of under 0.2 electron followed the gradient poorly.", "At Zn, In2, In3, In4 and In5, a coarser mesh of k-points may change the gradient by up to a quarter, or by 0.04 × 10²¹ V/m² where it is small.", "Where the asymmetry is near 1, Vzz's sign and axis say little."]}, "run_times": {"this_property": ["r²SCAN single point with electric field gradients, 2 runs (16 atoms): 11 s (216 k-points) and 14 s (500 k-points) on 16 vCPUs (AMD EPYC).", "r²SCAN single point (16 atoms, 512 k-points): 33 s on 16 vCPUs (AMD EPYC).", "Together these used 15 vCPU-minutes."]}}